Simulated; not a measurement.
{"formula": "CaIr4Ga6", "space_group": "I-42m", "property": "Mössbauer parameters", "of": {"nucleus": "193Ir"}, "method": {"name": "r²SCAN", "program": "dft", "known_error": "These runs use's own PAW data, which differ from the ground state's."}, "notes": ["Spin–orbit coupling is left out, which can move the gradients at and beside Ir. In our tests it moved some heavy elements' by next to nothing, and Bi's in Bi₂Se₃ by over half."], "structure": {"cell": {"a": 6.541, "c": 9.274}, "sites": [["Ca", "2a", 0, 0, 0], ["Ir", "8i", 0.1765, 0.1765, 0.4165], ["Ga", "4c", 0, 0.5, 0], ["Ga", "8i", 0.178, 0.178, 0.7034]], "relaxed_in": "r²SCAN", "starting_structure": "a calculated one from the Alexandria database"}, "values": {"sites": {"Ir": {"isomer_shift_mm_per_s": 0.17, "quadrupole_splitting_mm_per_s": 3.83, "Vzz_1e21_V_per_m2": 24.8, "asymmetry": 0.11, "Vzz_axis": "at 85° to its shortest bond (to Ga)"}}}, "ground_state": {"method": "r²SCAN", "program": "dft", "energy_above_hull_meV_per_atom": 100, "magnetic_order": "none"}, "notes_on_the_results": {"notes": ["The parameters are for atoms at rest. Velocities are for the γ ray of 73 keV. The splitting has the sign of eQVzz, for the ground level's tabulated quadrupole moment Q of +751 mb (Stone, IAEA, INDC(NDS)-0833, 2021).", "By Löwdin's projections in the DFT code, Ir's d orbitals hold 8.16 electrons, and dxy + dx²−y² − (dxz + dyz)/2 − dz² is −0.08, with z along the axis of Vzz. These counts move charge from anions to cations, so they compare only between sites with like neighbours, and to about 0.03 electron. A positive imbalance makes Vzz more positive, but uneven p orbitals, which aren't counted, often outweigh it.", "The isomer shift is against Ir metal, from the density at the nucleus by a straight line that is fitted to the measured shifts of 7 sites. So few sites make the known error itself unsure, and five of them are complex ions, which we calculated in salts of our own choice."]}, "run_times": {"this_property": ["r²SCAN single point with electric field gradients (11 atoms, 10×10×10 k-mesh): 66 s on 4 vCPUs (Intel Xeon).", "r²SCAN single point with electric field gradients on a coarser k-mesh as a check (11 atoms, 432 k-points): 37 s on 4 vCPUs (Intel Xeon).", "r²SCAN single point (11 atoms, 432 k-points): 25 s on 4 vCPUs (AMD EPYC).", "Together these used 8.5 vCPU-minutes."]}}